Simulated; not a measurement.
{"material": "amorphous SiO₂/largely crystalline HfO₂ with an oxide layer of Pm, at 10.9×10¹⁴ cations/cm²", "family": "thinner and thicker dipole layers between amorphous silica and largely crystalline hafnia", "design": {"dopant": "Pm", "codopant": null, "share": 50, "cations": 12}, "added_cations_1e14_per_cm2": {"Pm": 10.88}, "method": "Learned potentials made this structure. NEP89 quenched the two films, and PET-MAD relaxed them, and then, with every mass set to 25 u, melted the middle of the stack at 5000 K, held it at 3200 K for 4.5 ps, cooled it to 1400 K in 9 ps and then to 100 K, and relaxed it. r²SCAN in our DFT code at 500 eV (PAW, Γ point, dipole correction) then relaxed it for up to 12 steps, towards 0.12 eV/Å. Atoms tagged 0 stayed where the potentials put them, and those tagged 2 moved as one body. The undoped stacks' and crystalline oxides' values were calculated beforehand in our DFT code, with the same PAW files. A threshold shift is the vacuum step of a blank, which is the same stack with a layer of HfO₂, less this stack's. The learned potential is poor for open 4f shells, so it melted La in place of Pm, and only the DFT relaxation tells the two apart. There Pm is trivalent, with its 4f electrons held in the core, so their levels are left out of the gap. The blank's layer has as many cations as this one. What HSE06 adds to the blank is taken from a blank with eight. No cell was tested for whether bonds still join the silica to the hafnia.", "check_against_measurements": "At this dose the method failed its check. With La, Al and Y, mean shifts from the blank were 0.37 V off, where predicting no shift gives 0.29, though the three came out in the measured order. From the stack with no layer, which wasn't the check's zero, they were 0.20 V off. The measured values were interpolated or scaled from other doses, and the other elements and quantities are unchecked at this one. No measured shift was compared for Pm.", "limits": "There is no silicon channel, gate metal or fixed charge, and the layer was put at the interface by hand. The potentials have no explicit long-range electrostatics. PET-MAD's energies favour large dipoles more than r²SCAN's do, so it probably exaggerates differences between layers. The slab's free faces can set its gap. The melt's height is fixed by an assumed volume for each oxide, which the added thickness mostly repeats.", "note": "This is one small glass. Its step scatters from glass to glass by 0.6 to 1.2 V, depending on the layer, so only the mean of many is a prediction. A state's shares are as our DFT code divides it among the atoms, and another division would give other shares.", "caution": "Some of these results are doubtful; see the notes after them.", "zero_of_the_shifts": "The blank only adds HfO₂ to HfO₂, which should shift nothing, yet its vacuum step lies 0.41 ± 0.05 V from that of the stack with no layer, for an unknown cause. So the zero of these shifts is unsure by about that much, and those from the blank were mostly more negative than the measured ones.", "threshold_shift_of_all_cells_V": {"mean": -0.833, "standard_error": 0.078, "cells": 128, "mean_from_the_stack_with_no_layer": -0.423}, "r2SCAN": {"vacuum_step_hafnia_less_silica_eV": -0.871, "slab_gap_eV": 4.349, "highest_filled_state_shares": {"Si": 0.0, "O": 0.95, "Hf": 0.05, "Pm": 0.0}, "lowest_empty_state_shares": {"Si": 0.04, "O": 0.51, "Hf": 0.04, "Pm": 0.41}, "threshold_shift_V": -1.205, "largest_force_left_eV_per_angstrom": 0.712, "dopants": {"Pm": {"effective_coordination_number": 5.6, "oxygen_bond_angstrom": 2.374, "share_of_its_oxygens_on_Si": 0.53, "share_of_its_oxygens_on_Hf": 0.53}}, "Si_O_Si_bridges": 36, "oxygens_on_one_Si": 24, "O_O_bonds": 0}, "structure_from_the_learned_potentials": {"cell_angstrom": [10.5, 10.5, 31.0], "elements": "Si Si Si O O Si O Si O O O O O Si O Si O Si O O O Si O O Si O O O O O Si Si Si O Si Si O Si O O O O Si O Si O O O O O Si Si O O O Si Si O O O Si O O Si O O O O O O O O Hf O O O Hf O O O O O O O O O O O Hf Hf O O O O Hf O Hf Hf Hf Hf Hf O O O O Hf O Hf O Hf Hf O O O O Hf O O Hf O Hf Hf Hf O O Hf Hf O Hf Hf O O O O Hf O O O O O O O O O Pm Pm Pm Pm Pm Pm Pm O O Pm Pm Pm Pm O O O O O O O O O O O Pm O O O O O", "tags": "100000100111101010100010000011111100110000011010001111111110111101101000122212212212222111111221112121211212122211211122211221112212212111221221111111111111111111111111111111", "positions_angstrom": [[8.051, 6.069, 13.782], [4.351, 6.326, 8.915], [2.448, 8.462, 8.067], [2.838, 4.144, 6.226], [7.627, 9.33, 5.369], [5.653, 1.527, 7.816], [5.039, 0.898, 9.197], [7.677, 0.293, 6.063], [6.146, 0.677, 6.497], [3.423, 5.46, 12.731], [8.215, 2.45, 12.272], [4.2, 6.346, 10.535], [4.31, 9.763, 11.063], [7.079, 5.138, 6.169], [8.939, 6.337, 12.392], [1.261, 4.443, 6.476], [2.684, 4.423, 10.231], [0.442, 7.311, 6.417], [5.037, 3.848, 11.332], [1.574, 8.473, 6.683], [0.241, 3.421, 5.675], [9.214, 2.897, 5.992], [2.375, 2.776, 17.744], [8.537, 1.519, 5.332], [8.112, 7.9, 5.999], [5.745, 7.101, 8.757], [7.882, 7.853, 7.62], [10.353, 6.924, 7.868], [0.668, 2.999, 10.38], [0.587, 1.05, 12.127], [0.235, 7.231, 9.43], [1.638, 1.953, 11.273], [8.438, 7.333, 11.207], [0.528, 5.808, 10.207], [7.291, 6.694, 8.609], [4.309, 4.074, 6.905], [0.107, 5.525, 17.273], [7.856, 2.989, 13.751], [3.362, 9.729, 8.414], [4.557, 2.524, 7.217], [8.149, 4.062, 5.607], [8.451, 0.153, 7.481], [8.473, 1.536, 8.349], [9.741, 8.034, 10.451], [3.741, 0.045, 9.796], [7.405, 5.312, 7.761], [1.485, 8.256, 9.37], [3.285, 7.091, 7.981], [7.002, 2.208, 8.419], [9.685, 7.836, 5.564], [6.626, 10.178, 14.702], [2.5, 1.546, 16.692], [7.935, 6.353, 10.018], [2.464, 2.71, 12.43], [7.988, 9.29, 15.132], [9.391, 8.521, 14.767], [8.316, 1.09, 19.485], [8.775, 1.078, 9.853], [6.783, 0.214, 13.189], [4.376, 4.826, 8.34], [3.827, 4.882, 11.283], [7.417, 8.472, 11.612], [6.52, 6.45, 13.602], [1.177, 4.364, 9.694], [0.984, 4.418, 8.096], [2.561, 1.093, 10.209], [2.87, 7.839, 13.901], [9.368, 2.627, 7.589], [9.981, 8.812, 13.314], [7.318, 6.586, 5.434], [1.026, 5.926, 5.839], [5.529, 4.662, 5.979], [1.265, 9.848, 21.492], [3.827, 6.404, 23.845], [6.314, 1.158, 25.604], [3.827, 9.904, 23.847], [1.377, 3.013, 21.574], [6.357, 6.405, 23.647], [1.11, 6.4, 23.668], [10.05, 6.371, 19.985], [6.314, 4.656, 25.602], [3.515, 1.151, 25.665], [0.018, 8.805, 15.876], [8.754, 8.152, 25.668], [1.069, 4.651, 25.624], [6.314, 8.161, 25.597], [9.084, 2.898, 23.853], [6.819, 1.604, 19.02], [9.072, 8.288, 20.369], [9.343, 4.34, 20.209], [10.34, 8.127, 22.009], [5.204, 4.819, 21.992], [2.274, 7.968, 21.457], [6.356, 9.912, 23.643], [2.366, 6.402, 25.248], [9.085, 8.401, 18.118], [6.496, 6.528, 21.371], [1.72, 4.729, 17.998], [10.202, 1.149, 24.148], [0.173, 9.745, 17.695], [7.607, 9.903, 25.232], [7.65, 8.181, 21.826], [1.111, 9.903, 23.667], [5.494, 9.64, 19.57], [2.881, 2.131, 15.223], [2.366, 2.9, 25.248], [0.729, 3.689, 19.707], [10.199, 4.649, 24.15], [2.791, 10.434, 20.425], [7.607, 6.402, 25.235], [2.366, 9.902, 25.248], [9.083, 9.9, 23.851], [5.102, 8.122, 21.933], [5.378, 1.001, 21.873], [6.359, 2.901, 23.645], [3.832, 4.774, 20.545], [8.772, 2.346, 20.447], [9.168, 0.804, 18.151], [7.607, 2.899, 25.234], [3.514, 8.152, 25.664], [4.945, 4.654, 24.128], [5.242, 5.609, 17.703], [1.108, 6.381, 21.502], [1.111, 2.896, 23.666], [3.83, 2.903, 23.849], [8.826, 6.328, 17.877], [6.252, 9.71, 21.482], [4.971, 3.89, 19.094], [4.944, 8.156, 24.126], [4.946, 1.154, 24.128], [0.143, 9.579, 19.835], [1.07, 8.153, 25.625], [8.753, 4.649, 25.666], [2.372, 4.861, 21.968], [10.2, 8.152, 24.15], [10.381, 4.539, 22.026], [2.344, 5.89, 19.576], [5.07, 6.33, 19.816], [1.07, 1.153, 25.625], [8.756, 1.148, 25.666], [5.716, 4.166, 16.384], [9.084, 6.401, 23.856], [3.513, 4.653, 25.663], [8.336, 4.44, 18.463], [6.659, 8.922, 17.553], [5.03, 8.025, 12.6], [4.126, 4.032, 14.605], [7.373, 2.618, 16.808], [6.54, 2.944, 21.308], [9.049, 10.492, 11.822], [0.742, 2.452, 14.196], [0.476, 1.201, 21.935], [3.212, 2.801, 20.805], [1.218, 6.428, 13.343], [4.256, 1.371, 19.296], [3.157, 8.83, 15.907], [3.519, 8.261, 19.534], [8.062, 10.25, 20.412], [1.416, 4.575, 14.469], [8.742, 2.183, 14.868], [7.037, 6.541, 17.04], [7.757, 4.916, 21.337], [3.344, 5.357, 16.944], [6.491, 0.569, 16.058], [1.877, 8.766, 17.863], [1.078, 0.767, 16.504], [8.997, 6.898, 14.879], [3.627, 0.494, 17.204], [6.061, 1.901, 11.54], [8.354, 4.518, 14.111], [4.684, 7.706, 17.412], [7.586, 7.065, 19.592], [5.359, 9.141, 14.761], [6.227, 2.917, 13.877]]}, "structure_after_r2SCAN": {"cell_angstrom": [10.5, 10.5, 31.0], "elements": "Si Si Si O O Si O Si O O O O O Si O Si O Si O O O Si O O Si O O O O O Si Si Si O Si Si O Si O O O O Si O Si O O O O O Si Si O O O Si Si O O O Si O O Si O O O O O O O O Hf O O O Hf O O O O O O O O O O O Hf Hf O O O O Hf O Hf Hf Hf Hf Hf O O O O Hf O Hf O Hf Hf O O O O Hf O O Hf O Hf Hf Hf O O Hf Hf O Hf Hf O O O O Hf O O O O O O O O O Pm Pm Pm Pm Pm Pm Pm O O Pm Pm Pm Pm O O O O O O O O O O O Pm O O O O O", "tags": "100000100111101010100010000011111100110000011010001111111110111101101000122212212212222111111221112121211212122211211122211221112212212111221221111111111111111111111111111111", "positions_angstrom": [[7.932, 6.185, 13.702], [4.351, 6.326, 8.915], [2.448, 8.462, 8.067], [2.838, 4.144, 6.226], [7.627, 9.33, 5.369], [5.653, 1.527, 7.816], [5.007, 0.968, 9.228], [7.677, 0.293, 6.063], [6.146, 0.677, 6.497], [3.034, 5.534, 12.709], [8.033, 2.863, 11.84], [4.152, 6.356, 10.546], [4.254, 9.806, 11.058], [7.079, 5.138, 6.169], [8.852, 6.401, 12.359], [1.261, 4.443, 6.476], [2.636, 4.424, 10.178], [0.442, 7.311, 6.417], [4.852, 4.001, 11.705], [1.574, 8.473, 6.683], [0.241, 3.421, 5.675], [9.214, 2.897, 5.992], [2.675, 3.036, 17.235], [8.537, 1.519, 5.332], [8.112, 7.9, 5.999], [5.745, 7.101, 8.757], [7.882, 7.853, 7.62], [10.353, 6.924, 7.868], [0.563, 3.014, 10.297], [0.461, 1.069, 12.063], [0.213, 7.252, 9.429], [1.498, 1.954, 11.174], [8.397, 7.422, 11.172], [0.462, 5.824, 10.196], [7.291, 6.694, 8.609], [4.309, 4.074, 6.905], [0.35, 6.142, 16.485], [7.932, 3.161, 13.422], [3.362, 9.729, 8.414], [4.557, 2.524, 7.217], [8.149, 4.062, 5.607], [8.451, 0.153, 7.481], [8.473, 1.536, 8.349], [9.67, 8.094, 10.353], [3.698, 0.079, 9.785], [7.405, 5.312, 7.761], [1.487, 8.254, 9.369], [3.285, 7.091, 7.981], [7.002, 2.208, 8.419], [9.685, 7.836, 5.564], [6.672, 10.384, 14.35], [2.771, 1.722, 16.295], [7.905, 6.373, 10.027], [2.314, 2.752, 12.307], [7.999, 9.455, 14.791], [9.384, 8.691, 14.427], [8.371, 1.429, 18.878], [8.821, 1.059, 9.814], [6.927, 0.477, 12.871], [4.376, 4.826, 8.34], [3.623, 4.96, 11.333], [7.317, 8.537, 11.527], [6.398, 6.539, 13.507], [1.109, 4.398, 9.685], [0.984, 4.418, 8.096], [2.466, 1.091, 10.145], [2.887, 7.906, 13.816], [9.368, 2.627, 7.589], [9.854, 8.813, 12.92], [7.318, 6.586, 5.434], [1.026, 5.926, 5.839], [5.529, 4.662, 5.979], [1.33, 10.124, 20.857], [3.889, 6.714, 23.179], [6.376, 1.467, 24.938], [3.889, 10.213, 23.181], [1.331, 3.298, 20.874], [6.418, 6.714, 22.982], [1.171, 6.71, 23.002], [10.054, 6.689, 19.266], [6.375, 4.965, 24.936], [3.576, 1.46, 24.999], [0.154, 9.022, 15.358], [8.816, 8.462, 25.002], [1.13, 4.96, 24.959], [6.376, 8.47, 24.932], [9.145, 3.207, 23.187], [6.882, 1.943, 18.405], [9.092, 8.571, 19.754], [9.374, 4.685, 19.472], [10.396, 8.392, 21.355], [5.249, 5.104, 21.368], [2.316, 8.228, 20.792], [6.418, 10.221, 22.978], [2.428, 6.711, 24.582], [9.109, 8.713, 17.505], [6.508, 6.843, 20.747], [1.794, 4.988, 17.206], [10.263, 1.458, 23.482], [0.256, 10.02, 17.179], [7.669, 10.212, 24.566], [7.715, 8.485, 21.239], [1.172, 10.212, 23.001], [5.525, 9.952, 18.996], [3.217, 2.076, 14.778], [2.427, 3.209, 24.582], [0.74, 4.005, 18.95], [10.26, 4.958, 23.484], [2.869, 10.69, 19.837], [7.668, 6.711, 24.569], [2.427, 10.211, 24.582], [9.145, 10.21, 23.185], [5.149, 8.458, 21.277], [5.484, 1.354, 21.161], [6.42, 3.21, 22.979], [3.838, 5.006, 19.941], [8.799, 2.695, 19.846], [9.267, 1.161, 17.567], [7.668, 3.208, 24.568], [3.576, 8.461, 24.998], [5.007, 4.963, 23.463], [5.36, 5.919, 17.207], [1.146, 6.66, 20.805], [1.173, 3.205, 23.0], [3.891, 3.212, 23.183], [8.969, 6.67, 17.066], [6.345, 10.034, 20.858], [5.183, 4.057, 18.747], [5.006, 8.465, 23.46], [5.008, 1.463, 23.462], [0.157, 9.885, 19.243], [1.132, 8.462, 24.959], [8.814, 4.958, 25.0], [2.382, 5.141, 21.335], [10.261, 8.461, 23.484], [10.398, 4.855, 21.32], [2.405, 6.11, 18.871], [5.051, 6.598, 19.233], [1.132, 1.463, 24.959], [8.818, 1.458, 25.001], [5.774, 4.338, 16.058], [9.146, 6.71, 23.19], [3.575, 4.962, 24.997], [8.557, 4.758, 17.626], [6.72, 9.149, 17.17], [4.945, 8.048, 12.444], [4.195, 4.126, 14.366], [7.405, 2.833, 16.23], [6.617, 3.33, 20.648], [8.92, 10.59, 11.756], [0.894, 2.364, 14.079], [0.5, 1.48, 21.278], [3.153, 3.057, 20.177], [1.223, 6.457, 13.893], [4.389, 1.639, 18.874], [3.335, 9.128, 15.592], [3.629, 8.57, 18.997], [8.113, 10.558, 19.758], [1.572, 4.423, 14.854], [8.968, 2.253, 14.312], [7.031, 6.843, 16.495], [7.784, 5.274, 20.569], [3.506, 5.646, 16.343], [6.566, 0.734, 15.723], [1.946, 9.051, 17.402], [1.276, 1.037, 16.061], [8.972, 7.067, 14.778], [3.793, 0.638, 16.91], [5.964, 2.112, 11.495], [8.273, 4.652, 14.131], [4.732, 8.015, 16.942], [7.502, 7.509, 18.968], [5.371, 9.405, 14.305], [6.357, 2.931, 13.836]]}, "notes_on_the_results": {"known_limit": "Where our DFT code holds a lanthanide's 4f shell in the core, it uses pslibrary's PAW files with an added f projector. That projector was set by agreement with VASP, so a repeat in VASP isn't wholly independent. "}, "run_times": ["melt and quench of 2 cells with the learned potential PET-MAD, 64 runs (174 atoms): 4,081 to 6,000 s each on 4 vCPUs (AMD EPYC).", "r²SCAN relaxation in our DFT code, 128 runs (174 atoms): 169 to 997 s each on 16 vCPUs (AMD EPYC, Intel Xeon).", "HSE06 single point in our DFT code, 4 runs (174 atoms): 548 to 1,548 s each on 16 vCPUs (AMD EPYC, Intel Xeon)."]}